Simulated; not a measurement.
{"formula": "ZnAlPS", "space_group": "R3m", "property": "infrared spectrum", "method": {"name": "r²SCAN, from the harmonic vibrations at Γ and the Born charges", "program": "dft", "known_error": "In our tests of r²SCAN on 200 measured infrared and Raman lines of 41 crystals, half of the frequencies were within 1.6% and nine in ten within 7%, soft ones worst, but no intensity was compared with a measurement."}, "notes": ["By symmetry, the optical modes are 3A1 + 3E, seen in both Raman and infrared spectra.", "The lines are at their harmonic, transverse frequencies. Stability away from Γ wasn't calculated. Intensities are areas, averaged over directions and for a mole of the formula as it's written. A relative one has the largest as 100. Brackets give the direction of the field that is absorbed. Only the main shares of the kinetic energy are given. A line with no motion named may still stretch bonds.", "The remaining notes are on the crystal's structure and ground state.", "The gap in r²SCAN is typically 20 to 30% too narrow, by our tests."], "values": {"infrared_active_lines": 6, "strongest_line_cm-1": 456, "its_intensity_km_per_mol": 724, "total_intensity_km_per_mol": 1630, "highest_polar_longitudinal_frequency_cm-1": 498, "lines": [{"frequency_cm-1": 92, "symmetry": "E (⊥ c)", "relative_intensity": 0, "raman_active": true, "kinetic_energy": "Zn 33%, P 33%, Al 29%"}, {"frequency_cm-1": 245, "symmetry": "A1 (∥ c)", "relative_intensity": 11, "raman_active": true, "kinetic_energy": "Zn 53%, S 29%, Al 15%"}, {"frequency_cm-1": 250, "symmetry": "E (⊥ c)", "relative_intensity": 47, "raman_active": true, "kinetic_energy": "S 74%, Zn 25%"}, {"frequency_cm-1": 361, "symmetry": "A1 (∥ c)", "relative_intensity": 1, "raman_active": true, "kinetic_energy": "P 70%, S 26%", "motion": "stretches Zn–P"}, {"frequency_cm-1": 414, "symmetry": "A1 (∥ c)", "relative_intensity": 65, "raman_active": true, "kinetic_energy": "Al 67%, S 24%", "motion": "stretches Al–S"}, {"frequency_cm-1": 456, "symmetry": "E (⊥ c)", "relative_intensity": 100, "raman_active": true, "kinetic_energy": "Al 53%, P 47%"}]}, "structure": {"cell": {"a": 3.847, "c": 18.768}, "sites": [["Zn", "3a", 0, 0, 0], ["Al", "3a", 0, 0, 0.4977], ["P", "3a", 0, 0, 0.1243], ["S", "3a", 0, 0, 0.6207]], "relaxed_in": "r²SCAN", "starting_structure": "a calculated one, made by putting other elements into a structure from the Materials Project or the Crystallography Open Database and relaxing it with the learned potential PET-OMat"}, "ground_state": {"method": "r²SCAN", "program": "dft", "energy_above_hull_meV_per_atom": 0, "magnetic_order": "none"}, "notes_on_the_results": {"notes": ["The Born charges, as means over directions and each element's atoms, are 1.94 for Zn, 2.35 for Al, −2.09 for P and −2.20 for S."]}, "run_times": {"this_property": ["r²SCAN DFPT Γ-point phonons, permittivity and Born charges with their ground state (4 atoms, 196 k-points, 256-point k-mesh for the field's response in a reduced basis): 3.6 min on 4 vCPUs (Intel Xeon)."]}}